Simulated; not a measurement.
{"formula": "Sc3Au2Sn", "space_group": "Cmmm", "property": "relaxed structure and formation energy", "method": {"name": "r²SCAN", "program": "our DFT code", "known_error": "On alloys and other crystals with few anions or none in our tests, it missed measured formation enthalpies by 0.05 eV per atom and volumes by 1.5% on average. Its competing phases and elements may have used any of our builds. Put on one zero, their energies agreed within 0.13 meV per atom in nine of ten, but about one magnetic run in fifty ended in another state."}, "notes": ["A learned potential took the relaxation's first steps, and DFT finished it. No distortion of lower symmetry was looked for, except any that an order of spins or orbitals brings, so the crystal may be unstable against one.", "The values with spin–orbit coupling rest on a further run, with no atom moved. All the others leave it out. In our tests on six compounds, our DFT code and VASP differed by 0.01 eV per atom on average in the coupling's effect on the formation energy.", "The hull is built from a list of measured and predicted phases of these elements, in the same method. Most of those were relaxed by a learned potential and then loosely by DFT, which in a few left the potential's cell as it was.", "In our tests the cohesive energies of 22 transition metals missed by 0.4 eV per atom on average, and a compound carries its elements' errors in proportion.", "The states at the Fermi level are averaged over about 0.1 eV.", "A label such as Sc1 counts that element's sites, in the structure's order.", "The formation energy is relative to hcp Sc (ferromagnetic in r²SCAN, unlike the real metal; the moments lower that metal by about 40 meV per Sc atom), fcc Au and grey Sn.", "Our list of phases has no other structure of this formula, so none was compared.", "r²SCAN puts grey tin, the reference for Sn, about 0.1 eV per atom too far below white tin, the metal (against the real difference in Mehl et al., arXiv:2010.07168). So a metal's formation energy can be about 0.1 eV too high for each Sn atom, as our fit to measured intermetallics also finds, with a wide scatter. That changes its energy above the hull only where elemental Sn is a competing phase."], "values": {"formation_energy_eV_per_atom": -0.749, "energy_above_hull_meV_per_atom": 80, "cohesive_energy_eV_per_atom": 4.45, "band_gap_eV": 0.0, "states_at_fermi_level_per_eV_per_atom": 0.64, "unenhanced_sommerfeld_coefficient_mJ_per_K2_per_mol_of_atoms": 1.5, "density_g_per_cm3": 8.77, "volume_Å3_per_atom": 20.44, "magnetic_order": "none", "formation_energy_with_spin_orbit_eV_per_atom": -0.769, "band_gap_with_spin_orbit_eV": 0.0, "states_at_fermi_level_with_spin_orbit_per_eV_per_atom": 0.62, "dimensions_of_bonding": 3, "is_polar": false, "nearest_neighbours_Å": {"Sc–Au": 2.92, "Sc–Sn": 2.99}, "neighbours": {"Sc1": "4 Au at 2.95 Å, 4 Sn at 2.99 Å and 6 Sc (2 at 3.43 and 4 at 3.54 Å)", "Sc2": "6 Au (2 at 2.92 and 4 at 2.99 Å), 2 Sn at 3.08 Å and 6 Sc (2 at 3.28, 2 at 3.43 and 2 at 3.54 Å)", "Au": "8 Sc (2 at 2.92, 2 at 2.95 and 4 at 2.99 Å), 2 Sn at 3.42 Å and 4 Au (2 at 3.43 and 2 at 3.51 Å)", "Sn": "8 Sc (4 at 2.99 and 4 at 3.08 Å), 4 Au at 3.42 Å and 2 Sn at 3.43 Å"}, "lowest_mixture_of_other_formulas": [{"formula": "ScAu", "space_group": "Cmcm", "share_of_atoms": 0.533, "formation_energy_eV_per_atom": -0.86, "structure_is_by_analogy": true}, {"formula": "Sc5Sn3", "space_group": "P6_3/mcm", "share_of_atoms": 0.267, "formation_energy_eV_per_atom": -0.753, "structure_is_from": "the Materials Project"}, {"formula": "ScAuSn", "space_group": "F-43m", "share_of_atoms": 0.2, "formation_energy_eV_per_atom": -0.852, "structure_is_from": "the Materials Project"}], "energy_above_that_mixture_meV_per_atom": 80}, "structure": {"cell": {"a": 4.889, "b": 14.639, "c": 3.427}, "sites": [["Sc", "2a", 0, 0, 0], ["Sc", "4i", 0, 0.3249, 0], ["Au", "4j", 0, 0.1637, 0.5], ["Sn", "2c", 0.5, 0, 0.5]], "relaxed_in": "r²SCAN", "before_relaxation": {"source": "a calculated one from the Alexandria database", "space_group": "Cmmm", "cell": {"a": 4.908, "b": 14.731, "c": 3.436}, "sites": [["Sc", "2a", 0, 0, 0], ["Sc", "4i", 0, 0.3256, 0], ["Au", "4j", 0, 0.1641, 0.5], ["Sn", "2c", 0.5, 0, 0.5]]}}, "notes_on_the_results": {"notes": ["The ScAu in the mixture lies 5 meV per atom below a measured form, which is in space group Pm-3m (COD 1510291).", "No lower state came from starting with parallel or opposed spins."]}, "run_times": {"relaxation_and_ground_state": ["The learned potential PET-MAD, first guess at the structure, which DFT may not use (6 atoms): 10 s on 4 vCPUs (AMD EPYC).", "Our DFT code, r²SCAN single point, 13 runs: from 8 s (6 atoms, 280 k-points, light settings) to 28 s (12 atoms, 135 k-points, spin-polarised, light settings) on 4 vCPUs (AMD EPYC), summing to 3.3 min.", "Our DFT code, r²SCAN relaxation (6 atoms, 320 k-points, 5 steps): 15 s on 4 vCPUs (AMD EPYC).", "Our DFT code, r²SCAN relaxation (6 atoms, 720 k-points, 5 steps): 14 s on 16 vCPUs (AMD EPYC).", "Our DFT code, r²SCAN single point with band energies (6 atoms, 360 k-points, bands at 310 k-points): 7 s on 16 vCPUs (AMD EPYC).", "Our DFT code, r²SCAN single point with density of states (6 atoms, 140 k-points, 1,120-point k-mesh for the density of states): 13 s on 4 vCPUs (AMD EPYC).", "Our DFT code, r²SCAN+SOC single point with density of states (6 atoms, 140 k-points, 1,120-point k-mesh for the density of states): 19 s on 16 vCPUs (AMD EPYC).", "Together these used 27 vCPU-minutes."]}}